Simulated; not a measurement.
{"material": "PdSn₃ on ZnSe(001)", "family": "metallic compounds on III–V and II–VI semiconductors", "design": {"semiconductor": "ZnSe", "face": "(001)", "contact": "PdSn3"}, "name": "PdSn₃ on ZnSe(001)", "semiconductor": "ZnSe", "semiconductor_face": "(001)", "contact": "PdSn3", "contact_structure": "relaxed from COD 1536193", "contact_space_group": "Cmce", "spin": "none, so any magnetic order is left out", "terminating_element": null, "segregated_element": null, "method": "Periodic cells of alternating semiconductor and contact, each with two interfaces and its own orientation of the contact, which takes the strain. The learned potential PET-MAD chose each cell's endings and arrangement. Our DFT code then relaxed all but the semiconductor's middle in r²SCAN (PAW, 480 eV). A barrier joins r²SCAN's Fermi level to the bulk's HSE06 band edges through the electrostatic potential in that middle, with spin–orbit coupling in the valence edge. It and the interface energy are means of the cell's two interfaces. The interface energy is against the bulk semiconductor and the strained contact, whose strain energy is the learned potential's, at the chemical potentials given, which are in the middle of any range that is left free, and against the pure element for any added atoms. That with no reservoir has each cell at the potentials that favour it least, of those that the two crystals allow. A relaxation has settled once its forces are under 0.12 eV/Å and the next step promises under 0.03 eV, or once they are under 0.35 eV/Å and two steps have gained under 0.03 eV.", "check_against_measurements": {"summary": "This method failed its comparison with measurements on such contacts. Against 47 published barriers of cleanly laid contacts on III–V crystals, nearly all pure metals and two on an antimony-covered face, it was 0.30 eV off (root mean square), and 0.19 eV too low on average. The difference between two contacts on one crystal was 0.22 eV off, which is worse than the 0.17 eV of predicting none, though the difference between two semiconductors under one metal did beat that. These compounds, the ordered alloys and interface energies are unchecked. So these values are this method's, and aren't known to be a real contact's.", "properties": {}}, "notes": ["with one cell, the barrier is that of the arrangement found, and another search could give a different one", "every interface is clean and at 0 K; the search lets the outer 3 to 4 Å of each crystal mix, which for a reactive metal can take up most or all of the contact, as that may be only 11 Å thick", "the search is short and can miss the lowest arrangement, and the barriers have no image lowering or band bending", "the k-mesh is shifted to leave out the zone's centre, so states at a band's very edge aren't sampled; a negative barrier means that the Fermi level lies in the band, and its size is rough", "VASP supplied the band edges' small steps from the k-mesh to the true extrema, and the spin–orbit shift", "the comparison with measurements above has no II–VI crystal; in a separate one, electron barriers on ZnS, ZnTe and CdTe were nearly 0.4 eV too low"], "caution": "Some of these results are doubtful; see the notes after them.", "electron_barrier_eV": 1.16, "hole_barrier_eV": 1.13, "hse06_band_gap_eV": 2.29, "interface_energy_J_per_m2": 0.52, "interface_energy_with_no_reservoir_J_per_m2": 1.0, "values_are": "means over the cells", "cells_without_a_result": 0, "barrier_standard_error_eV": 0.14, "barrier_standard_error_is": "from the 0.14 eV by which such a contact's cells usually scatter", "chemical_potentials_against_the_elements_eV": {"Zn": -0.85, "Se": -0.85, "Pd": -0.6, "Sn": -0.2}, "cells": [{"contact_face": "(100)", "contact_strains_percent": [-2.3, -3.0], "area_angstrom2": 80.3, "formula": "Pd18Se45Sn51Zn40", "electron_barrier_eV": 1.16, "hole_barrier_eV": 1.13, "interface_energy_J_per_m2": 0.52, "k_mesh": [4, 4, 1], "largest_force_eV_per_angstrom": 0.105, "relaxation_settled": true, "thickest_mixed_layer_angstrom": 0.0, "contact_atoms": 69, "contact_atoms_over_3.6_angstrom_from_the_semiconductors": 59, "structure_from_the_learned_potential": {"lattice_angstrom": [[4.007, 8.015, 0.0], [-8.015, 4.007, 0.0], [-1.703, -1.998, 45.368]], "species": ["Sn", "Sn", "Sn", "Sn", "Sn", "Sn", "Sn", "Sn", "Pd", "Pd", "Pd", "Pd", "Sn", "Sn", "Sn", "Sn", "Sn", "Sn", "Sn", "Pd", "Se", "Se", "Se", "Se", "Se", "Zn", "Zn", "Zn", "Zn", "Zn", "Se", "Se", "Se", "Se", "Se", "Zn", "Zn", "Zn", "Zn", "Zn", "Se", "Se", "Se", "Se", "Se", "Zn", "Zn", "Zn", "Zn", "Zn", "Se", "Se", "Se", "Se", "Se", "Zn", "Zn", "Zn", "Zn", "Zn", "Se", "Se", "Se", "Se", "Se", "Zn", "Zn", "Zn", "Zn", "Zn", "Se", "Se", "Se", "Se", "Se", "Zn", "Zn", "Zn", "Zn", "Zn", "Se", "Se", "Se", "Se", "Se", "Zn", "Zn", "Zn", "Zn", "Zn", "Se", "Se", "Se", "Se", "Se", "Zn", "Zn", "Zn", "Zn", "Zn", "Se", "Se", "Se", "Se", "Se", "Sn", "Sn", "Sn", "Sn", "Pd", "Sn", "Sn", "Sn", "Sn", "Sn", "Sn", "Sn", "Sn", "Pd", "Pd", "Pd", "Pd", "Sn", "Sn", "Sn", "Sn", "Sn", "Sn", "Sn", "Sn", "Pd", "Pd", "Pd", "Pd", "Sn", "Sn", "Sn", "Sn", "Sn", "Sn", "Sn", "Sn", "Sn", "Sn", "Sn", "Sn", "Sn", "Sn", "Sn", "Sn", "Pd", "Pd", "Pd", "Pd"], "cartesian_positions_angstrom": [[-0.921, 7.576, -17.152], [-6.765, 5.489, -17.155], [-2.775, 3.647, -17.164], [-4.897, 9.797, -17.057], [-1.718, 10.56, -17.018], [1.954, 8.701, -17.245], [-4.005, 6.752, -17.193], [0.221, 4.521, -16.955], [-1.157, 8.986, -14.717], [1.882, 4.868, -14.711], [-6.236, 3.992, -14.736], [-1.542, 3.967, -14.751], [-0.667, 1.424, -14.763], [-2.293, 6.524, -14.615], [-3.687, 9.738, -13.983], [1.017, 7.419, -13.758], [-5.209, 6.392, -13.978], [-3.885, 3.237, -13.585], [0.173, 4.063, -12.82], [3.527, 7.916, -12.724], [-4.068, 5.737, -11.492], [0.058, 9.742, -11.36], [0.016, 6.174, -11.283], [-3.992, 9.874, -11.241], [-0.002, 1.939, -11.231], [-2.134, 6.082, -10.005], [-1.926, 10.059, -9.972], [-2.061, 2.064, -9.882], [-5.914, 5.954, -9.927], [2.026, 6.01, -9.852], [-2.012, 8.034, -8.527], [-2.016, 4.082, -8.527], [2.012, 8.037, -8.483], [-6.004, 7.976, -8.507], [-5.994, 3.987, -8.483], [-0.01, 7.999, -7.09], [-0.003, 4.008, -7.101], [-4.0, 8.019, -7.086], [-3.997, 4.015, -7.071], [-3.997, 12.021, -7.072], [0.0, 10.012, -5.672], [-4.006, 6.019, -5.659], [-4.008, 10.016, -5.662], [-0.003, 2.011, -5.669], [0.001, 6.002, -5.669], [2.004, 6.011, -4.25], [-2.004, 2.004, -4.25], [-2.004, 6.011, -4.25], [-2.004, 10.018, -4.25], [-6.011, 6.011, -4.25], [2.004, 8.014, -2.834], [-2.004, 4.007, -2.834], [-2.004, 8.014, -2.834], [-6.011, 4.007, -2.834], [-6.011, 8.014, -2.834], [-4.007, 8.014, -1.417], [0.0, 0.0, -1.417], [0.0, 4.007, -1.417], [0.0, 8.014, -1.417], [-4.007, 4.007, -1.417], [-4.007, 10.018, 0.0], [0.0, 2.004, 0.0], [0.0, 6.011, 0.0], [0.0, 10.018, 0.0], [-4.007, 6.011, 0.0], [-2.004, 6.011, 1.417], [-2.004, 10.018, 1.417], [-6.011, 6.011, 1.417], [2.004, 6.011, 1.417], [-2.004, 2.004, 1.417], [-2.004, 8.014, 2.834], [-6.011, 4.007, 2.834], [-6.011, 8.014, 2.834], [2.004, 8.014, 2.834], [-2.004, 4.007, 2.834], [0.0, 4.007, 4.25], [0.0, 8.014, 4.25], [-4.007, 4.007, 4.25], [-4.007, 8.014, 4.25], [0.0, 0.0, 4.25], [-0.003, 6.012, 5.681], [-0.007, 10.016, 5.678], [-4.003, 6.005, 5.666], [-4.007, 10.015, 5.662], [-0.008, 2.01, 5.664], [-6.013, 6.011, 7.068], [-2.007, 2.008, 7.086], [2.012, 5.997, 7.083], [-2.015, 10.011, 7.09], [-2.009, 6.009, 7.097], [-6.085, 4.013, 8.491], [2.052, 8.006, 8.497], [-5.953, 8.002, 8.504], [-2.01, 4.003, 8.526], [-2.06, 8.012, 8.53], [0.014, 8.022, 9.795], [-4.08, 4.144, 9.849], [0.052, 3.871, 9.868], [3.987, 8.009, 10.035], [-4.021, 8.042, 10.07], [-0.126, 10.041, 11.186], [0.073, 5.97, 11.212], [-4.206, 5.991, 11.417], [0.189, 2.013, 11.415], [-3.889, 10.047, 11.499], [-2.0, 2.452, 12.784], [-2.082, 5.533, 12.889], [2.023, 6.228, 13.174], [-1.176, 8.574, 13.392], [1.384, 8.553, 14.531], [1.53, 3.891, 15.304], [-3.5, 8.694, 15.852], [-5.606, 4.798, 15.913], [-2.6, 5.68, 15.987], [-1.371, 2.698, 16.017], [3.56, 7.649, 15.957], [0.348, 6.592, 16.088], [-0.552, 9.815, 16.107], [0.461, 1.59, 17.78], [-1.566, 7.706, 17.75], [2.46, 5.611, 17.608], [-3.478, 3.677, 17.768], [2.752, 7.964, 19.078], [-3.253, 6.024, 19.178], [-5.842, 7.299, 18.965], [0.192, 9.296, 19.188], [-5.874, 3.94, 19.106], [0.122, 5.943, 19.154], [-1.148, 3.341, 19.182], [-3.211, 9.378, 19.094], [-3.531, 3.638, 20.692], [2.482, 5.632, 20.63], [0.492, 1.629, 20.685], [-1.534, 7.649, 20.69], [0.886, 3.929, 22.169], [-1.145, 9.953, 22.197], [-3.916, 11.345, 22.158], [-1.909, 5.338, 22.2], [-1.826, 2.027, 22.204], [-3.848, 8.056, 22.188], [-5.219, 5.262, 22.182], [0.793, 7.244, 22.192], [-0.146, 0.209, 25.006], [-2.242, 6.276, 25.043], [-2.144, 2.893, 25.088], [-4.119, 8.956, 25.066], [-0.774, 8.978, 25.02], [1.132, 3.013, 25.065], [1.134, 6.268, 25.042], [-4.863, 4.34, 25.049], [1.57, 8.57, 26.507], [-4.581, 6.687, 26.546], [-0.593, 4.605, 26.536], [-2.423, 10.606, 26.503]]}, "structure_relaxed_in_r2scan": {"lattice_angstrom": [[4.007, 8.015, 0.0], [-8.015, 4.007, 0.0], [-1.77, -2.043, 45.543]], "species": ["Sn", "Sn", "Sn", "Sn", "Sn", "Sn", "Sn", "Sn", "Pd", "Pd", "Pd", "Pd", "Sn", "Sn", "Sn", "Sn", "Sn", "Sn", "Sn", "Pd", "Se", "Se", "Se", "Se", "Se", "Zn", "Zn", "Zn", "Zn", "Zn", "Se", "Se", "Se", "Se", "Se", "Zn", "Zn", "Zn", "Zn", "Zn", "Se", "Se", "Se", "Se", "Se", "Zn", "Zn", "Zn", "Zn", "Zn", "Se", "Se", "Se", "Se", "Se", "Zn", "Zn", "Zn", "Zn", "Zn", "Se", "Se", "Se", "Se", "Se", "Zn", "Zn", "Zn", "Zn", "Zn", "Se", "Se", "Se", "Se", "Se", "Zn", "Zn", "Zn", "Zn", "Zn", "Se", "Se", "Se", "Se", "Se", "Zn", "Zn", "Zn", "Zn", "Zn", "Se", "Se", "Se", "Se", "Se", "Zn", "Zn", "Zn", "Zn", "Zn", "Se", "Se", "Se", "Se", "Se", "Sn", "Sn", "Sn", "Sn", "Pd", "Sn", "Sn", "Sn", "Sn", "Sn", "Sn", "Sn", "Sn", "Pd", "Pd", "Pd", "Pd", "Sn", "Sn", "Sn", "Sn", "Sn", "Sn", "Sn", "Sn", "Pd", "Pd", "Pd", "Pd", "Sn", "Sn", "Sn", "Sn", "Sn", "Sn", "Sn", "Sn", "Sn", "Sn", "Sn", "Sn", "Sn", "Sn", "Sn", "Sn", "Pd", "Pd", "Pd", "Pd"], "cartesian_positions_angstrom": [[-0.877, 7.688, -17.216], [-6.73, 5.601, -17.188], [-2.805, 3.615, -17.185], [-4.915, 9.821, -17.095], [-1.773, 10.645, -17.047], [1.986, 8.743, -17.279], [-3.975, 6.812, -17.229], [0.194, 4.609, -16.994], [-1.121, 9.053, -14.772], [1.851, 4.896, -14.754], [-6.204, 4.062, -14.733], [-1.521, 3.976, -14.796], [-0.657, 1.412, -14.777], [-2.245, 6.562, -14.677], [-3.681, 9.758, -14.011], [1.043, 7.426, -13.754], [-5.166, 6.472, -13.934], [-3.854, 3.358, -13.519], [0.171, 4.051, -12.836], [3.571, 7.936, -12.718], [-4.076, 5.75, -11.45], [0.04, 9.772, -11.386], [0.012, 6.146, -11.278], [-3.996, 9.866, -11.265], [-0.013, 1.966, -11.197], [-2.13, 6.079, -9.983], [-1.942, 10.056, -9.98], [-2.093, 2.067, -9.879], [-5.931, 5.948, -9.894], [2.031, 6.002, -9.858], [-2.01, 8.036, -8.522], [-2.028, 4.077, -8.511], [2.007, 8.031, -8.486], [-6.005, 7.98, -8.494], [-6.003, 3.97, -8.469], [-0.01, 7.996, -7.092], [-0.01, 4.003, -7.099], [-3.998, 8.018, -7.086], [-4.005, 4.006, -7.062], [-4.009, 12.015, -7.071], [0.001, 10.004, -5.667], [-4.006, 6.017, -5.66], [-4.008, 10.013, -5.659], [-0.003, 2.006, -5.67], [-0.0, 6.001, -5.668], [2.004, 6.011, -4.25], [-2.004, 2.004, -4.25], [-2.004, 6.011, -4.25], [-2.004, 10.018, -4.25], [-6.011, 6.011, -4.25], [2.004, 8.014, -2.834], [-2.004, 4.007, -2.834], [-2.004, 8.014, -2.834], [-6.011, 4.007, -2.834], [-6.011, 8.014, -2.834], [-4.007, 8.014, -1.417], [0.0, 0.0, -1.417], [0.0, 4.007, -1.417], [0.0, 8.014, -1.417], [-4.007, 4.007, -1.417], [-4.007, 10.018, 0.0], [0.0, 2.004, 0.0], [0.0, 6.011, 0.0], [0.0, 10.018, 0.0], [-4.007, 6.011, 0.0], [-2.004, 6.011, 1.417], [-2.004, 10.018, 1.417], [-6.011, 6.011, 1.417], [2.004, 6.011, 1.417], [-2.004, 2.004, 1.417], [-2.004, 8.014, 2.834], [-6.011, 4.007, 2.834], [-6.011, 8.014, 2.834], [2.004, 8.014, 2.834], [-2.004, 4.007, 2.834], [0.0, 4.007, 4.25], [0.0, 8.014, 4.25], [-4.007, 4.007, 4.25], [-4.007, 8.014, 4.25], [0.0, 0.0, 4.25], [0.003, 6.013, 5.675], [-0.01, 10.016, 5.671], [-3.995, 6.006, 5.657], [-4.004, 10.016, 5.653], [-0.001, 2.012, 5.656], [-6.004, 6.011, 7.056], [-2.007, 2.013, 7.07], [2.018, 5.994, 7.077], [-2.015, 10.018, 7.09], [-2.003, 6.021, 7.092], [-6.082, 4.024, 8.476], [2.06, 8.012, 8.469], [-5.93, 7.995, 8.486], [-2.007, 4.007, 8.498], [-2.063, 8.023, 8.519], [0.025, 8.041, 9.768], [-4.073, 4.184, 9.829], [0.062, 3.83, 9.823], [3.982, 8.003, 10.023], [-4.015, 8.056, 10.083], [-0.131, 10.068, 11.149], [0.106, 5.95, 11.128], [-4.172, 6.0, 11.429], [0.185, 2.0, 11.403], [-3.9, 10.067, 11.511], [-2.018, 2.432, 12.733], [-2.01, 5.537, 12.857], [1.974, 6.231, 13.126], [-1.149, 8.558, 13.342], [1.396, 8.547, 14.529], [1.57, 3.897, 15.376], [-3.443, 8.689, 15.909], [-5.586, 4.798, 15.958], [-2.574, 5.66, 16.027], [-1.37, 2.672, 16.042], [3.582, 7.642, 15.989], [0.39, 6.613, 16.158], [-0.549, 9.811, 16.117], [0.478, 1.583, 17.829], [-1.537, 7.7, 17.8], [2.492, 5.608, 17.668], [-3.476, 3.65, 17.821], [2.772, 7.959, 19.158], [-3.234, 6.016, 19.225], [-5.82, 7.281, 19.052], [0.207, 9.285, 19.246], [-5.864, 3.933, 19.189], [0.134, 5.932, 19.226], [-1.136, 3.337, 19.227], [-3.188, 9.376, 19.169], [-3.526, 3.635, 20.74], [2.491, 5.617, 20.68], [0.49, 1.621, 20.735], [-1.524, 7.65, 20.732], [0.965, 3.885, 22.252], [-1.082, 9.915, 22.278], [-3.977, 11.371, 22.258], [-1.965, 5.382, 22.273], [-1.804, 2.074, 22.28], [-3.804, 8.127, 22.287], [-5.241, 5.21, 22.264], [0.777, 7.191, 22.269], [-0.176, 0.216, 25.125], [-2.297, 6.307, 25.136], [-2.179, 2.905, 25.166], [-4.173, 8.986, 25.195], [-0.802, 8.991, 25.128], [1.087, 3.022, 25.183], [1.085, 6.287, 25.158], [-4.899, 4.35, 25.169], [1.52, 8.594, 26.626], [-4.624, 6.697, 26.652], [-0.642, 4.629, 26.623], [-2.443, 10.616, 26.629]]}}], "notes_on_the_results": {"notes": ["in cell 1 the two interfaces together are rich in the semiconductor's anions, as the search could choose among a face's endings and add atoms; a real contact with fewer to draw on could have another barrier", "the search could add or remove atoms at the chemical potentials given, as if from a reservoir, and the interface energy includes what that gained; had the two crystals been their only source, with pure elements left over, the same cells would give 1.00 J/m², or less if those elements reacted in turn", "the calculated gap is 0.2 to 0.4 eV narrower than the measured one"]}, "run_times": ["structure search with the learned potential PET-MAD (154 atoms): 522 s on 16 vCPUs (AMD EPYC).", "r²SCAN relaxation in our DFT code (154 atoms): 463 s on 16 vCPUs (AMD EPYC).", "r²SCAN single point in our DFT code (154 atoms): 977 s on 60 vCPUs (AMD EPYC)."]}